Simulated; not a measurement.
{"material": "amorphous AlBN₂ on InGaAs₂", "family": "amorphous insulators on silicon, germanium and other cubic channels", "design": {"channel": "InGaAs2", "host": "B", "guest": "Al", "share": 0.5, "nitrogen": 1}, "what": "one periodic stack of amorphous AlBN₂ and InGaAs₂(001), with two interfaces", "formula": "Al53Ga24In24As40B53N114", "method": "A stack is periodic, with two abrupt interfaces on InGaAs₂(001), and has no native oxide, interlayer, hydrogen or fixed charge. Both of the channel's faces end in Ga and In. The insulator has just enough extra anions to take the electrons of the faces' cut bonds. The channel is an unstrained, ordered cell of eight atoms, and not a random alloy. The insulator was melted and quenched between the faces by the learned potential PET-MAD, with every mass set to 25 u, under restraints that keep the channel whole, its back bonds free of anions, the anions apart and the film unpolarised. Then r²SCAN relaxed it for up to about eight steps at one k-point, with the channel's inner planes held, and lined up the two sides by the potentials at their atoms. The insulator's edges are medians over 6 cells of the glass alone, which PET-MAD quenched and r²SCAN relaxed. They are from PBE0 with 1/ε∞ of exact exchange, in one snapshot of PET-MAD's zero-point and 300 K vibrations. The channel's edges are HSE06's at r²SCAN's lattice, with the valence edge raised as spin–orbit coupling raises r²SCAN's. The code is our DFT code, but for the channel's lattice and spin–orbit shift and the glass's ε∞, which are VASP's.", "check_against_measurements": {"summary": "This method failed its check, against internal photoemission from one group on 12 channels and photoemission from seven groups on silicon. Between channels, a change in the insulator's conduction edge over the channel's valence edge was 0.68 eV off (root mean square), where 0.5 was allowed and predicting no change gives 0.70. A change of insulator was 0.69 eV off for electrons, against 0.64, and 0.87 for holes, against 0.92. Without silica, both were about twice as far off as predicting no change. Against internal photoemission, the conduction edges of insulators other than silica lay 0.5 eV too low on silicon, on average, and 0.5 eV too high on germanium. Barriers for holes were 0.7 eV too high on average, and Al₂O₃'s and HfO₂'s on silicon 0.9 to 2.3 eV too high. Nine of the alloy channels weren't compared, SiGe among them. The channel's gap, which the barrier for electrons subtracts, is unchecked, as are the density, the permittivity and the bonds.", "properties": {}}, "caveats": ["The potential feels no long-range field, and it sets where the ions near the interface end up, and so the interface's dipole. Melting eight pairs again in r²SCAN moved their mean barriers by up to 0.7 eV, and the standard errors leave that out.", "A stack has a gap if r²SCAN gives it over 0.3 eV at its one k-point. The others are averaged in, and the mean is unsound if they are the majority.", "By our own rule, a cell is partly crystallised if its cations' strongest Bragg peak is over half a perfect crystal's. Glassy ones have 0.15 to 0.4 of it, and some lie between.", "The hybrid's gaps of these glasses can miss those of real films by about 2 eV either way. Silica's is 9.9 eV against a measured 8.9 (Afanas'ev and Stesmans, 2000)."], "this_stack": {"electron_barrier_ev": null, "hole_barrier_ev": null, "r2scan_gap_at_one_k_point_ev": 0.058}, "mean_of_all_stacks": {"electron_barrier_ev": null, "hole_barrier_ev": null, "percent_with_a_gap": 40.0}, "partly_crystallised": false, "strongest_bragg_peak_of_the_cations": 0.108, "mean_atom_of_the_channel_faces": {"bonds_to_insulator_anions": 1.688, "bonds_to_insulator_cations": 0.188, "bonds_along_the_face": 0.125, "share_with_under_four_bonds": 0.25}, "largest_force_left_ev_angstrom": 0.087, "quench_ps": 13.8, "structure_from_learned_potential": {"lattice_angstrom": [[11.782, 0.0, 0.0], [0.0, 11.782, 0.0], [0.0, 0.0, 35.325]], "sites_fractional": [["Ga", 0.02, 0.0481, 0.4068], ["In", 0.2468, 0.2434, 0.4209], ["Ga", 0.9964, 0.4682, 0.4196], ["In", 0.2625, 0.7819, 0.4152], ["Ga", 0.5205, 0.9907, 0.4091], ["In", 0.6945, 0.2243, 0.4227], ["Ga", 0.5259, 0.5447, 0.4185], ["In", 0.7447, 0.7802, 0.417], ["As", 0.1219, 0.371, 0.3748], ["As", 0.3873, 0.1278, 0.377], ["As", 0.1129, 0.8901, 0.3745], ["As", 0.3781, 0.6294, 0.3768], ["As", 0.607, 0.38, 0.3775], ["As", 0.866, 0.1437, 0.3772], ["As", 0.6269, 0.8784, 0.3652], ["As", 0.8792, 0.6235, 0.3828], ["Ga", 0.9993, 0.254, 0.333], ["In", 0.2561, 0.0078, 0.3324], ["Ga", 0.9941, 0.7453, 0.3355], ["In", 0.2505, 0.5014, 0.3329], ["Ga", 0.4994, 0.2549, 0.334], ["In", 0.7605, 0.0115, 0.3299], ["Ga", 0.498, 0.7481, 0.3322], ["In", 0.7511, 0.4999, 0.3356], ["As", 0.1151, 0.125, 0.2918], ["As", 0.385, 0.375, 0.2918], ["As", 0.1151, 0.625, 0.2918], ["As", 0.385, 0.875, 0.2918], ["As", 0.6151, 0.125, 0.2918], ["As", 0.885, 0.375, 0.2918], ["As", 0.6151, 0.625, 0.2918], ["As", 0.885, 0.875, 0.2918], ["Ga", 0.0, 0.0, 0.2501], ["In", 0.25, 0.25, 0.2501], ["Ga", 0.0, 0.5, 0.2501], ["In", 0.25, 0.75, 0.2501], ["Ga", 0.5, 0.0, 0.2501], ["In", 0.75, 0.25, 0.2501], ["Ga", 0.5, 0.5, 0.2501], ["In", 0.75, 0.75, 0.2501], ["As", 0.1151, 0.375, 0.2085], ["As", 0.385, 0.125, 0.2085], ["As", 0.1151, 0.875, 0.2085], ["As", 0.385, 0.625, 0.2085], ["As", 0.6151, 0.375, 0.2085], ["As", 0.885, 0.125, 0.2085], ["As", 0.6151, 0.875, 0.2085], ["As", 0.885, 0.625, 0.2085], ["Ga", 0.0, 0.25, 0.1668], ["In", 0.25, 0.0, 0.1668], ["Ga", 0.0, 0.75, 0.1668], ["In", 0.25, 0.5, 0.1668], ["Ga", 0.5, 0.25, 0.1668], ["In", 0.75, 0.0, 0.1668], ["Ga", 0.5, 0.75, 0.1668], ["In", 0.75, 0.5, 0.1668], ["As", 0.1151, 0.125, 0.1251], ["As", 0.385, 0.375, 0.1251], ["As", 0.1151, 0.625, 0.1251], ["As", 0.385, 0.875, 0.1251], ["As", 0.6151, 0.125, 0.1251], ["As", 0.885, 0.375, 0.1251], ["As", 0.6151, 0.625, 0.1251], ["As", 0.885, 0.875, 0.1251], ["Ga", 0.0013, 0.9946, 0.0859], ["In", 0.2619, 0.241, 0.084], ["Ga", 0.0012, 0.5001, 0.0844], ["In", 0.2682, 0.7334, 0.0844], ["Ga", 0.5031, 0.9944, 0.081], ["In", 0.7509, 0.2501, 0.0827], ["Ga", 0.5112, 0.4938, 0.0806], ["In", 0.7458, 0.7551, 0.0823], ["As", 0.1218, 0.373, 0.0435], ["As", 0.3912, 0.12, 0.0398], ["As", 0.1383, 0.879, 0.0513], ["As", 0.3929, 0.6135, 0.0369], ["As", 0.6429, 0.3852, 0.038], ["As", 0.8836, 0.1146, 0.0426], ["As", 0.6274, 0.8839, 0.0358], ["As", 0.8916, 0.6279, 0.044], ["Ga", 0.0584, 0.1931, 0.0184], ["In", 0.2113, 0.0278, 0.0022], ["Ga", 0.012, 0.7703, 0.0129], ["In", 0.2766, 0.4555, 0.9976], ["Ga", 0.5188, 0.254, 0.0027], ["In", 0.7474, 0.0393, 0.9873], ["Ga", 0.5494, 0.7153, 0.0002], ["In", 0.793, 0.5218, 0.9875], ["Al", 0.511, 0.2947, 0.8613], ["B", 0.2798, 0.828, 0.9419], ["N", 0.3917, 0.8721, 0.9317], ["N", 0.3974, 0.057, 0.4815], ["B", 0.2013, 0.4775, 0.6591], ["B", 0.961, 0.1965, 0.764], ["B", 0.3808, 0.871, 0.6697], ["N", 0.0173, 0.3461, 0.4647], ["N", 0.0538, 0.6802, 0.9616], ["N", 0.6594, 0.9787, 0.5868], ["Al", 0.1612, 0.8133, 0.5054], ["N", 0.4067, 0.3499, 0.974], ["B", 0.4305, 0.8089, 0.5972], ["N", 0.9119, 0.5191, 0.9411], ["Al", 0.9845, 0.973, 0.933], ["N", 0.7607, 0.8869, 0.4639], ["Al", 0.9998, 0.8128, 0.7233], ["N", 0.5611, 0.3466, 0.6573], ["B", 0.7185, 0.696, 0.8701], ["N", 0.9503, 0.2242, 0.6274], ["B", 0.4431, 0.1539, 0.6133], ["Al", 0.4786, 0.4317, 0.9306], ["N", 0.522, 0.2963, 0.7736], ["B", 0.6095, 0.9948, 0.8701], ["N", 0.2221, 0.9373, 0.9505], ["N", 0.5922, 0.5134, 0.4662], ["Al", 0.1603, 0.2243, 0.7399], ["N", 0.1902, 0.4781, 0.8611], ["N", 0.4076, 0.6752, 0.8542], ["N", 0.2558, 0.3545, 0.7481], ["N", 0.1592, 0.9478, 0.6128], ["Al", 0.5097, 0.2093, 0.6807], ["N", 0.7758, 0.2559, 0.8998], ["Al", 0.7718, 0.8631, 0.763], ["B", 0.7042, 0.6602, 0.6836], ["N", 0.9762, 0.0762, 0.5715], ["N", 0.5072, 0.8342, 0.5669], ["B", 0.6738, 0.3683, 0.6438], ["B", 0.0142, 0.7914, 0.9467], ["N", 0.1358, 0.1524, 0.6888], ["N", 0.0144, 0.7183, 0.6304], ["B", 0.6308, 0.628, 0.469], ["Al", 0.7813, 0.0942, 0.8908], ["Al", 0.7746, 0.6574, 0.5416], ["Al", 0.7328, 0.603, 0.8062], ["B", 0.3272, 0.317, 0.7218], ["Al", 0.519, 0.4468, 0.7964], ["B", 0.6269, 0.5039, 0.8739], ["N", 0.0465, 0.5428, 0.4658], ["N", 0.8522, 0.5247, 0.7745], ["B", 0.021, 0.5581, 0.9511], ["B", 0.3046, 0.0187, 0.5097], ["Al", 0.5722, 0.9717, 0.6336], ["B", 0.8715, 0.6416, 0.761], ["N", 0.625, 0.8977, 0.7443], ["B", 0.0925, 0.6458, 0.4634], ["N", 0.1769, 0.3724, 0.6544], ["N", 0.3136, 0.157, 0.6163], ["B", 0.0167, 0.0885, 0.8676], ["N", 0.7342, 0.2974, 0.4758], ["N", 0.6059, 0.1643, 0.7205], ["N", 0.1946, 0.6264, 0.7393], ["N", 0.4323, 0.8757, 0.4372], ["N", 0.6503, 0.6166, 0.9768], ["N", 0.4766, 0.7277, 0.7899], ["N", 0.7687, 0.7267, 0.905], ["Al", 0.5391, 0.0497, 0.9383], ["N", 0.7536, 0.6816, 0.6436], ["B", 0.9743, 0.1574, 0.5968], ["N", 0.8779, 0.9163, 0.7247], ["B", 0.4926, 0.774, 0.4556], ["B", 0.133, 0.5018, 0.5557], ["Al", 0.5488, 0.0333, 0.7431], ["N", 0.7686, 0.7103, 0.7644], ["N", 0.2094, 0.5786, 0.573], ["N", 0.1417, 0.4316, 0.5199], ["Al", 0.3356, 0.5218, 0.8539], ["N", 0.4543, 0.7457, 0.4928], ["N", 0.9069, 0.1277, 0.8553], ["Al", 0.8112, 0.9604, 0.676], ["Al", 0.7521, 0.2253, 0.7031], ["N", 0.8676, 0.7664, 0.5633], ["N", 0.7288, 0.5704, 0.8598], ["Al", 0.641, 0.2319, 0.9218], ["B", 0.2834, 0.6735, 0.5642], ["Al", 0.2951, 0.9975, 0.6302], ["Al", 0.6849, 0.4725, 0.5656], ["Al", 0.1096, 0.6103, 0.6137], ["B", 0.507, 0.8285, 0.9363], ["N", 0.3593, 0.5002, 0.9083], ["N", 0.3678, 0.2599, 0.6925], ["N", 0.0637, 0.1038, 0.9062], ["N", 0.2575, 0.7101, 0.9365], ["N", 0.5157, 0.943, 0.8506], ["N", 0.9823, 0.8732, 0.9738], ["B", 0.1672, 0.642, 0.9486], ["Al", 0.4619, 0.3495, 0.5648], ["B", 0.1406, 0.1874, 0.9133], ["B", 0.3517, 0.7912, 0.5083], ["N", 0.357, 0.7102, 0.5936], ["N", 0.5812, 0.7031, 0.4382], ["N", 0.8671, 0.1095, 0.6974], ["N", 0.6174, 0.5436, 0.7732], ["N", 0.6155, 0.1601, 0.9698], ["Al", 0.9946, 0.1719, 0.6729], ["N", 0.333, 0.3152, 0.5343], ["Al", 0.2374, 0.7091, 0.6983], ["B", 0.9283, 0.4988, 0.5636], ["Al", 0.8812, 0.2891, 0.8655], ["N", 0.9831, 0.6832, 0.7496], ["Al", 0.3837, 0.6577, 0.908], ["N", 0.7736, 0.3079, 0.6576], ["N", 0.5009, 0.6229, 0.6494], ["B", 0.2371, 0.3617, 0.5107], ["N", 0.83, 0.0048, 0.9334], ["Al", 0.3662, 0.5877, 0.6248], ["N", 0.8884, 0.9223, 0.6328], ["B", 0.1734, 0.0064, 0.8274], ["Al", 0.6383, 0.1383, 0.5715], ["N", 0.1213, 0.8555, 0.6953], ["B", 0.3349, 0.981, 0.9391], ["N", 0.3245, 0.9719, 0.6809], ["Al", 0.3212, 0.1748, 0.5627], ["B", 0.6066, 0.9018, 0.5601], ["Al", 0.2139, 0.4344, 0.9086], ["N", 0.3869, 0.7626, 0.6893], ["B", 0.7123, 0.8189, 0.4932], ["N", 0.4336, 0.0836, 0.7747], ["B", 0.6029, 0.618, 0.9396], ["N", 0.3867, 0.0867, 0.9409], ["N", 0.0302, 0.498, 0.5798], ["Al", 0.7399, 0.8766, 0.9179], ["N", 0.5869, 0.0837, 0.4495], ["Al", 0.5181, 0.7927, 0.8354], ["N", 0.5621, 0.4329, 0.8476], ["N", 0.6603, 0.927, 0.6738], ["N", 0.0173, 0.2902, 0.7584], ["B", 0.4899, 0.1388, 0.4707], ["N", 0.4836, 0.2568, 0.4794], ["N", 0.4975, 0.2899, 0.9114], ["Al", 0.6232, 0.6205, 0.6178], ["N", 0.7179, 0.3245, 0.7409], ["N", 0.8186, 0.9117, 0.8086], ["N", 0.7067, 0.1223, 0.5219], ["N", 0.4194, 0.439, 0.6074], ["B", 0.6281, 0.8575, 0.705], ["Al", 0.4244, 0.0476, 0.8314], ["N", 0.0507, 0.8703, 0.5352], ["N", 0.2706, 0.7361, 0.5302], ["B", 0.0666, 0.4382, 0.4866], ["N", 0.4345, 0.2025, 0.8311], ["Al", 0.0565, 0.516, 0.8424], ["N", 0.0148, 0.8297, 0.9069], ["N", 0.5926, 0.38, 0.5415], ["N", 0.9516, 0.3945, 0.8385], ["N", 0.0662, 0.0146, 0.8383], ["Al", 0.1988, 0.0058, 0.7073], ["B", 0.745, 0.8727, 0.8375], ["N", 0.6506, 0.8826, 0.5217], ["N", 0.2413, 0.0609, 0.5396], ["Al", 0.8707, 0.7669, 0.6189], ["N", 0.6355, 0.6286, 0.5661], ["N", 0.2941, 0.9, 0.4918], ["Al", 0.2456, 0.2361, 0.6585], ["N", 0.0891, 0.5264, 0.7882], ["N", 0.1444, 0.5172, 0.9488], ["N", 0.7445, 0.5561, 0.6988], ["N", 0.4303, 0.8877, 0.6295], ["B", 0.0029, 0.7393, 0.8837], ["Al", 0.73, 0.4776, 0.7441], ["Al", 0.5998, 0.3737, 0.4905], ["B", 0.0451, 0.239, 0.4565], ["N", 0.6037, 0.5184, 0.9144], ["N", 0.2147, 0.271, 0.9191], ["B", 0.4159, 0.6474, 0.8119], ["N", 0.0874, 0.1432, 0.4423], ["N", 0.3746, 0.5277, 0.8012], ["N", 0.2736, 0.32, 0.4737], ["Al", 0.7969, 0.5237, 0.6527], ["B", 0.4851, 0.401, 0.635], ["B", 0.6128, 0.2675, 0.7476], ["B", 0.3742, 0.2899, 0.4936], ["Al", 0.8521, 0.5914, 0.8983], ["N", 0.9822, 0.6392, 0.8682], ["B", 0.8225, 0.2372, 0.6268], ["N", 0.6102, 0.0967, 0.8931], ["Al", 0.9166, 0.0251, 0.815], ["B", 0.7287, 0.2134, 0.5009], ["N", 0.6967, 0.4644, 0.6184], ["N", 0.2167, 0.0822, 0.753], ["N", 0.2264, 0.5924, 0.6552], ["N", 0.605, 0.7286, 0.7009], ["B", 0.959, 0.8167, 0.5481], ["N", 0.135, 0.7471, 0.4587], ["Al", 0.2423, 0.5036, 0.7703], ["N", 0.4817, 0.1862, 0.5752], ["N", 0.6003, 0.9037, 0.9421], ["B", 0.4917, 0.7011, 0.6792], ["Al", 0.6791, 0.0042, 0.4876], ["Al", 0.5927, 0.6946, 0.7564], ["B", 0.4613, 0.2041, 0.7917], ["N", 0.2802, 0.0058, 0.8156], ["N", 0.9214, 0.0897, 0.7668], ["Al", 0.5575, 0.7264, 0.5329], ["B", 0.3795, 0.9452, 0.4661], ["N", 0.5169, 0.1138, 0.6415], ["B", 0.8924, 0.0383, 0.7309], ["N", 0.6799, 0.7627, 0.8378], ["Al", 0.8232, 0.0206, 0.5945], ["N", 0.829, 0.5102, 0.5472], ["N", 0.7028, 0.6915, 0.4957], ["Al", 0.3657, 0.2381, 0.9359], ["B", 0.0871, 0.6163, 0.7584], ["N", 0.7251, 0.9472, 0.8693], ["N", 0.5108, 0.7045, 0.9361], ["Al", 0.9671, 0.4227, 0.7871], ["Al", 0.112, 0.9916, 0.566], ["B", 0.3059, 0.0568, 0.7778], ["Al", 0.0654, 0.8635, 0.6425], ["N", 0.7624, 0.169, 0.6017]]}, "structure_after_r2scan": {"lattice_angstrom": [[11.782, 0.0, 0.0], [0.0, 11.782, 0.0], [0.0, 0.0, 35.325]], "sites_fractional": [["Ga", 0.0136, 0.0384, 0.4061], ["In", 0.2404, 0.2362, 0.4204], ["Ga", 0.9887, 0.4618, 0.4188], ["In", 0.2605, 0.7733, 0.4149], ["Ga", 0.5121, 0.981, 0.4091], ["In", 0.6853, 0.2132, 0.4239], ["Ga", 0.5209, 0.5333, 0.4179], ["In", 0.7362, 0.7695, 0.4171], ["As", 0.1176, 0.3669, 0.3745], ["As", 0.3837, 0.1235, 0.3772], ["As", 0.1109, 0.8834, 0.3745], ["As", 0.3757, 0.6233, 0.376], ["As", 0.6044, 0.3717, 0.3776], ["As", 0.8609, 0.1407, 0.3774], ["As", 0.6227, 0.873, 0.3653], ["As", 0.8766, 0.6191, 0.3828], ["Ga", 0.9962, 0.2504, 0.3329], ["In", 0.2526, 0.0042, 0.3325], ["Ga", 0.9926, 0.7426, 0.3353], ["In", 0.2468, 0.4975, 0.3328], ["Ga", 0.4966, 0.2504, 0.3335], ["In", 0.7567, 0.0073, 0.3304], ["Ga", 0.4946, 0.7446, 0.3321], ["In", 0.7479, 0.4961, 0.3358], ["As", 0.1151, 0.125, 0.2918], ["As", 0.385, 0.375, 0.2918], ["As", 0.1151, 0.625, 0.2918], ["As", 0.385, 0.875, 0.2918], ["As", 0.6151, 0.125, 0.2918], ["As", 0.885, 0.375, 0.2918], ["As", 0.6151, 0.625, 0.2918], ["As", 0.885, 0.875, 0.2918], ["Ga", 0.0, 0.0, 0.2501], ["In", 0.25, 0.25, 0.2501], ["Ga", 0.0, 0.5, 0.2501], ["In", 0.25, 0.75, 0.2501], ["Ga", 0.5, 0.0, 0.2501], ["In", 0.75, 0.25, 0.2501], ["Ga", 0.5, 0.5, 0.2501], ["In", 0.75, 0.75, 0.2501], ["As", 0.1151, 0.375, 0.2085], ["As", 0.385, 0.125, 0.2085], ["As", 0.1151, 0.875, 0.2085], ["As", 0.385, 0.625, 0.2085], ["As", 0.6151, 0.375, 0.2085], ["As", 0.885, 0.125, 0.2085], ["As", 0.6151, 0.875, 0.2085], ["As", 0.885, 0.625, 0.2085], ["Ga", 0.0, 0.25, 0.1668], ["In", 0.25, 0.0, 0.1668], ["Ga", 0.0, 0.75, 0.1668], ["In", 0.25, 0.5, 0.1668], ["Ga", 0.5, 0.25, 0.1668], ["In", 0.75, 0.0, 0.1668], ["Ga", 0.5, 0.75, 0.1668], ["In", 0.75, 0.5, 0.1668], ["As", 0.1151, 0.125, 0.1251], ["As", 0.385, 0.375, 0.1251], ["As", 0.1151, 0.625, 0.1251], ["As", 0.385, 0.875, 0.1251], ["As", 0.6151, 0.125, 0.1251], ["As", 0.885, 0.375, 0.1251], ["As", 0.6151, 0.625, 0.1251], ["As", 0.885, 0.875, 0.1251], ["Ga", 0.0025, 0.9939, 0.0852], ["In", 0.2587, 0.2434, 0.0841], ["Ga", 0.0012, 0.4992, 0.0841], ["In", 0.2698, 0.73, 0.0831], ["Ga", 0.5022, 0.9971, 0.0826], ["In", 0.7497, 0.2529, 0.0821], ["Ga", 0.5068, 0.5005, 0.0786], ["In", 0.7518, 0.7495, 0.0836], ["As", 0.1218, 0.376, 0.0424], ["As", 0.386, 0.115, 0.0414], ["As", 0.1354, 0.8754, 0.0504], ["As", 0.4023, 0.6279, 0.034], ["As", 0.637, 0.3854, 0.0367], ["As", 0.8906, 0.1227, 0.0428], ["As", 0.6467, 0.8988, 0.0411], ["As", 0.8859, 0.6205, 0.0428], ["Ga", 0.0655, 0.1964, 0.0155], ["In", 0.209, 0.0236, 0.0004], ["Ga", 0.0058, 0.7644, 0.0133], ["In", 0.2877, 0.4586, 0.0012], ["Ga", 0.5116, 0.248, 0.0042], ["In", 0.7548, 0.0487, 0.9891], ["Ga", 0.5945, 0.7669, 0.9926], ["In", 0.7719, 0.5226, 0.986], ["Al", 0.5, 0.2822, 0.8612], ["B", 0.2638, 0.8145, 0.938], ["N", 0.3769, 0.8601, 0.9275], ["N", 0.3872, 0.0438, 0.4813], ["B", 0.1881, 0.4587, 0.6589], ["B", 0.9475, 0.1778, 0.7635], ["B", 0.3684, 0.8527, 0.6692], ["N", 0.0055, 0.3377, 0.4626], ["N", 0.0401, 0.6694, 0.9615], ["N", 0.6451, 0.96, 0.5872], ["Al", 0.154, 0.797, 0.5047], ["N", 0.3991, 0.3402, 0.9742], ["B", 0.4163, 0.7913, 0.5962], ["N", 0.8951, 0.51, 0.9408], ["Al", 0.9697, 0.9606, 0.9328], ["N", 0.7505, 0.8739, 0.4645], ["Al", 0.9867, 0.795, 0.7233], ["N", 0.5507, 0.3291, 0.6572], ["B", 0.7028, 0.6852, 0.8687], ["N", 0.9382, 0.2033, 0.6264], ["B", 0.4286, 0.1364, 0.6131], ["Al", 0.4652, 0.4165, 0.9295], ["N", 0.5119, 0.2795, 0.7727], ["B", 0.5862, 0.9754, 0.8729], ["N", 0.2098, 0.9229, 0.9496], ["N", 0.5841, 0.4998, 0.4658], ["Al", 0.1472, 0.2056, 0.739], ["N", 0.1723, 0.454, 0.8613], ["N", 0.3794, 0.6587, 0.8505], ["N", 0.2424, 0.335, 0.7475], ["N", 0.1458, 0.9307, 0.6127], ["Al", 0.4977, 0.1932, 0.6805], ["N", 0.7451, 0.2387, 0.8952], ["Al", 0.7583, 0.845, 0.7642], ["B", 0.6945, 0.6423, 0.6835], ["N", 0.96, 0.0544, 0.5705], ["N", 0.4904, 0.8191, 0.5655], ["B", 0.6634, 0.3523, 0.6435], ["B", 0.9993, 0.7795, 0.9466], ["N", 0.123, 0.1334, 0.6884], ["N", 0.0025, 0.7007, 0.6308], ["B", 0.6233, 0.6146, 0.469], ["Al", 0.7631, 0.0782, 0.8907], ["Al", 0.7648, 0.6414, 0.5416], ["Al", 0.7227, 0.571, 0.8051], ["B", 0.3159, 0.2987, 0.7215], ["Al", 0.5064, 0.4287, 0.7956], ["B", 0.6146, 0.4893, 0.874], ["N", 0.0362, 0.5334, 0.4659], ["N", 0.8415, 0.5042, 0.7739], ["B", 0.0064, 0.5476, 0.9506], ["B", 0.2937, 0.004, 0.5093], ["Al", 0.5583, 0.9523, 0.6336], ["B", 0.8605, 0.6237, 0.7623], ["N", 0.6124, 0.8795, 0.7446], ["B", 0.0875, 0.6334, 0.4621], ["N", 0.162, 0.3539, 0.654], ["N", 0.3002, 0.1386, 0.616], ["B", 0.0034, 0.0746, 0.8673], ["N", 0.7237, 0.2836, 0.4772], ["N", 0.5944, 0.1462, 0.7197], ["N", 0.1812, 0.6079, 0.739], ["N", 0.4252, 0.8635, 0.4367], ["N", 0.6365, 0.6289, 0.9727], ["N", 0.4642, 0.7076, 0.789], ["N", 0.7562, 0.717, 0.903], ["Al", 0.5267, 0.0288, 0.9462], ["N", 0.7414, 0.6652, 0.6436], ["B", 0.9593, 0.1364, 0.5956], ["N", 0.8635, 0.8968, 0.7252], ["B", 0.4849, 0.76, 0.4549], ["B", 0.1188, 0.4856, 0.5554], ["Al", 0.5366, 0.016, 0.7424], ["N", 0.7563, 0.6914, 0.7675], ["N", 0.1953, 0.5627, 0.5723], ["N", 0.1279, 0.416, 0.5195], ["Al", 0.3179, 0.4997, 0.8519], ["N", 0.4461, 0.7302, 0.4916], ["N", 0.892, 0.1122, 0.8558], ["Al", 0.7971, 0.9413, 0.6761], ["Al", 0.7407, 0.2064, 0.7022], ["N", 0.857, 0.7506, 0.5632], ["N", 0.7153, 0.5583, 0.8589], ["Al", 0.6193, 0.21, 0.9222], ["B", 0.2725, 0.655, 0.5634], ["Al", 0.2822, 0.9793, 0.6299], ["Al", 0.6721, 0.4579, 0.5655], ["Al", 0.0967, 0.5928, 0.6134], ["B", 0.4868, 0.8081, 0.9319], ["N", 0.3443, 0.4828, 0.9059], ["N", 0.3553, 0.2413, 0.692], ["N", 0.0492, 0.0903, 0.9061], ["N", 0.2417, 0.6963, 0.9333], ["N", 0.4953, 0.9253, 0.8518], ["N", 0.9687, 0.8623, 0.9736], ["B", 0.1515, 0.629, 0.9468], ["Al", 0.449, 0.333, 0.5652], ["B", 0.1278, 0.1715, 0.9141], ["B", 0.3438, 0.7745, 0.508], ["N", 0.3457, 0.6908, 0.5933], ["N", 0.5751, 0.6896, 0.4376], ["N", 0.8543, 0.0894, 0.6971], ["N", 0.6061, 0.5224, 0.7719], ["N", 0.6064, 0.1489, 0.9721], ["Al", 0.982, 0.1468, 0.6715], ["N", 0.3193, 0.2991, 0.5345], ["Al", 0.2233, 0.6901, 0.6975], ["B", 0.9148, 0.4806, 0.5632], ["Al", 0.859, 0.2713, 0.8639], ["N", 0.9708, 0.667, 0.7507], ["Al", 0.363, 0.6406, 0.904], ["N", 0.7631, 0.291, 0.6571], ["N", 0.4902, 0.6045, 0.6499], ["B", 0.224, 0.3473, 0.5106], ["N", 0.8145, 0.9941, 0.9338], ["Al", 0.3547, 0.5703, 0.6252], ["N", 0.8759, 0.9046, 0.6332], ["B", 0.1603, 0.9926, 0.8272], ["Al", 0.6248, 0.1193, 0.572], ["N", 0.1085, 0.838, 0.6953], ["B", 0.3228, 0.9664, 0.9397], ["N", 0.3118, 0.9531, 0.6807], ["Al", 0.308, 0.1581, 0.5626], ["B", 0.5912, 0.8858, 0.56], ["Al", 0.1992, 0.4154, 0.9101], ["N", 0.3757, 0.7446, 0.6892], ["B", 0.7022, 0.8046, 0.4935], ["N", 0.4218, 0.0668, 0.7745], ["B", 0.5848, 0.6111, 0.9361], ["N", 0.3742, 0.0706, 0.9483], ["N", 0.0163, 0.4809, 0.5797], ["Al", 0.7251, 0.8637, 0.9188], ["N", 0.5772, 0.0717, 0.4497], ["Al", 0.4954, 0.776, 0.8353], ["N", 0.5492, 0.4204, 0.8474], ["N", 0.6454, 0.9074, 0.674], ["N", 0.0048, 0.2711, 0.758], ["B", 0.4789, 0.1268, 0.4707], ["N", 0.4716, 0.2443, 0.4793], ["N", 0.4803, 0.2725, 0.9109], ["Al", 0.612, 0.6039, 0.6178], ["N", 0.7096, 0.3043, 0.7406], ["N", 0.8007, 0.8987, 0.8098], ["N", 0.6921, 0.1071, 0.5226], ["N", 0.4067, 0.4213, 0.608], ["B", 0.6154, 0.8385, 0.7054], ["Al", 0.4117, 0.0328, 0.8306], ["N", 0.0415, 0.851, 0.5343], ["N", 0.2628, 0.7177, 0.5293], ["B", 0.0555, 0.4267, 0.4859], ["N", 0.429, 0.1867, 0.8307], ["Al", 0.0405, 0.5023, 0.8424], ["N", 0.9981, 0.8179, 0.9067], ["N", 0.5779, 0.3669, 0.5415], ["N", 0.9363, 0.3779, 0.8383], ["N", 0.0526, 0.0014, 0.8379], ["Al", 0.1859, 0.9877, 0.7072], ["B", 0.7247, 0.8616, 0.838], ["N", 0.6376, 0.8676, 0.5216], ["N", 0.2286, 0.0448, 0.5389], ["Al", 0.8594, 0.7494, 0.6189], ["N", 0.6251, 0.6149, 0.566], ["N", 0.2868, 0.8847, 0.4917], ["Al", 0.2318, 0.2183, 0.6583], ["N", 0.0773, 0.5084, 0.7886], ["N", 0.127, 0.5055, 0.9469], ["N", 0.7377, 0.539, 0.6983], ["N", 0.4166, 0.8697, 0.6289], ["B", 0.9895, 0.7275, 0.8833], ["Al", 0.7195, 0.4571, 0.7423], ["Al", 0.5883, 0.3608, 0.4908], ["B", 0.0356, 0.2308, 0.4544], ["N", 0.5932, 0.5016, 0.9152], ["N", 0.2035, 0.2534, 0.9208], ["B", 0.3974, 0.6274, 0.8098], ["N", 0.0826, 0.1371, 0.4402], ["N", 0.36, 0.5065, 0.7999], ["N", 0.2635, 0.309, 0.4735], ["Al", 0.7887, 0.5079, 0.6519], ["B", 0.4733, 0.3835, 0.6355], ["B", 0.6028, 0.2499, 0.7469], ["B", 0.3625, 0.2768, 0.4937], ["Al", 0.8385, 0.5816, 0.8977], ["N", 0.971, 0.6257, 0.8683], ["B", 0.8103, 0.2187, 0.6266], ["N", 0.5867, 0.0682, 0.8994], ["Al", 0.9027, 0.0096, 0.8153], ["B", 0.7161, 0.1996, 0.5025], ["N", 0.6857, 0.4487, 0.6183], ["N", 0.2051, 0.0651, 0.7526], ["N", 0.2138, 0.5736, 0.6546], ["N", 0.5946, 0.7089, 0.7016], ["B", 0.9494, 0.7986, 0.5477], ["N", 0.1311, 0.7342, 0.4569], ["Al", 0.228, 0.483, 0.7688], ["N", 0.4688, 0.1697, 0.5754], ["N", 0.5822, 0.875, 0.9487], ["B", 0.4814, 0.6823, 0.6796], ["Al", 0.6678, 0.9901, 0.4879], ["Al", 0.5849, 0.6752, 0.7569], ["B", 0.4525, 0.1874, 0.7912], ["N", 0.2675, 0.9925, 0.8159], ["N", 0.9066, 0.0713, 0.7667], ["Al", 0.5484, 0.7126, 0.5323], ["B", 0.3723, 0.9314, 0.4663], ["N", 0.5013, 0.0948, 0.6415], ["B", 0.8783, 0.0193, 0.7309], ["N", 0.6563, 0.7549, 0.8388], ["Al", 0.8093, 0.0006, 0.5946], ["N", 0.8161, 0.493, 0.5462], ["N", 0.6944, 0.6774, 0.4957], ["Al", 0.3538, 0.2218, 0.9383], ["B", 0.0744, 0.5991, 0.7586], ["N", 0.7046, 0.9343, 0.8706], ["N", 0.4973, 0.6908, 0.9237], ["Al", 0.9573, 0.403, 0.7861], ["Al", 0.0995, 0.9734, 0.5656], ["B", 0.2931, 0.0417, 0.7778], ["Al", 0.0526, 0.8461, 0.6425], ["N", 0.7481, 0.1499, 0.6022]]}, "definitions": "The barrier for holes is the channel's valence edge less the insulator's, and that for electrons is the insulator's conduction edge less the channel's. By our own rule, the glass's valence edge passes over one filled level for every 20 anions, which in oxides usually puts it 0.2 to 0.7 eV under the highest, and with nitrogen can put it further. Its conduction edge passes over up to as many empty levels that are spread over fewer than ten atoms.", "notes_on_the_results": {"why_null": "Most of this design's stacks have no gap, so charge can cross their interfaces and pin the line-up. The mean barriers are left null, as are those of each stack with no gap."}, "run_times": ["r²SCAN and HSE06 on the channel's crystal in our DFT code (8 atoms): 279 s on 16 vCPUs (AMD EPYC).", "melt, quench and vibrations of the glass with PET-MAD, 6 runs (148 atoms): 2,502 to 3,909 s each on 4 vCPUs (AMD EPYC, Intel Xeon).", "r²SCAN relaxation of the glass in our DFT code, 6 runs (148 atoms): 142 to 265 s each on 16 vCPUs (AMD EPYC, Intel Xeon).", "levels of the glass in our DFT code, once with HSE06 and twice with dielectric-dependent PBE0, 6 runs (148 atoms): 156 to 377 s each on 16 vCPUs (AMD EPYC, Intel Xeon).", "melt and quench of the insulator on the channel with PET-MAD, 10 runs (308 atoms): 1,417 to 2,510 s each on 16 vCPUs (AMD EPYC).", "r²SCAN relaxation of the stack in our DFT code, 10 runs (308 atoms): 220 to 495 s each on 16 vCPUs (AMD EPYC, Intel Xeon)."]}